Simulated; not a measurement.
{"formula": "Y2MoCrSi2C", "space_group": "Cm", "property": "magnetic moments under pressure", "method": {"name": "r²SCAN, from cells of slightly less and more volume with the shape and atoms relaxed, at 0 K", "program": "dft", "known_error": "In our tests of r²SCAN on three strongly magnetic metals, the net moment's fall with pressure was within 12% of the measured one in two of them, but three times too small in YFe₂, and in 29 crystals whose d ln m/d ln V was 1 or more, another meta-GGA found no magnetic order in half, and typically differed by a factor of two in the rest."}, "notes": ["The remaining notes are on the crystal's structure and ground state.", "r²SCAN puts the magnetic metals Cr, Fe and Co too low in energy beside many of their compounds, so one that has been made can seem unstable, most of all where that element is among its competing phases.", "r²SCAN can give a metal moments that are too large, or that the real one lacks, and can choose the wrong order."], "caution": "The crystal's structure or ground state is in some doubt; see the notes after the results.", "structure": {"cell": {"a": 10.856, "b": 3.795, "c": 7.067, "beta": 125.76}, "sites": [["Y", "2a", 0, 0, 0], ["Y", "2a", 0.1461, 0, 0.5878], ["Mo", "2a", 0.3676, 0, 0.2135], ["Cr", "2a", 0.7782, 0, 0.3727], ["Si", "2a", 0.4318, 0, 0.6195], ["Si", "2a", 0.7039, 0, 0.962], ["C", "2a", 0.5801, 0, 0.2973]], "relaxed_in": "r²SCAN", "starting_structure": "a calculated one from the Open Quantum Materials Database"}, "values": {"log_moment_slope_with_log_volume": 6.08, "hydrostatic_bulk_modulus_GPa": 124}, "ground_state": {"method": "r²SCAN", "program": "dft", "energy_above_hull_meV_per_atom": 23, "magnetic_order": "antiferromagnetic", "kind_of_order_is_decided_in_this_method": false}, "notes_on_the_results": {"notes": ["With 2% less and more volume (steps of 0.02 in ln V), and the shape and atoms relaxed, in the same magnetic order, the pressure changes by +2.63 and −2.35 GPa, which is a bulk modulus of 124 GPa. Each 1% of volume changes a by 0.34%, b by 0.38% and c by 0.34%, and the angles too.", "The integral of the spin density's size, which is 0.31 μB per atom, changes by −11.88% when squeezed and by +12.44% when stretched, so d ln m/d ln V is 6.08.", "The remaining notes are on the crystal's structure and ground state.", "The magnetic order is undecided, since the lowest states are too close to rank with confidence."]}, "run_times": {"this_property": ["r²SCAN relaxation in a fixed cell, 7 runs (28 atoms, 225 k-points, spin-polarised): from 4.0 min (4 steps) to 6.3 min (5 steps) on 16 vCPUs (Intel Xeon), summing to 34 min."]}}